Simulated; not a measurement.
{"formula": "Cu3VSe4", "space_group": "P-43m", "property": "a calculation that gave no result", "of": {"calculation": "a core-hole calculation", "settings": {"element": "V", "functional": "hse06"}}, "method": {"name": "a core-hole calculation in HSE06, for the crystal as relaxed in r²SCAN", "program": "dft"}, "notes": ["The remaining notes are on the crystal's structure and ground state.", "r²SCAN puts Cu's and Ag's filled d levels too high, so such a compound's gap is typically 0.6 to 1.1 eV too narrow, and can close."], "structure": {"cell": {"a": 5.582}, "sites": [["Cu", "3c", 0, 0.5, 0.5], ["V", "1b", 0.5, 0.5, 0.5], ["Se", "4e", 0.2573, 0.2573, 0.2573]], "relaxed_in": "r²SCAN", "starting_structure": "a calculated one from the Materials Project"}, "ground_state": {"method": "r²SCAN", "program": "dft", "energy_above_hull_meV_per_atom": 0, "magnetic_order": "none"}, "notes_on_the_results": {"notes": ["The DFT code gave no binding energy, since with the hole the supercell's moments or occupations changed by more than it allows for a hole."]}, "run_times": {"this_calculation": ["HSE06 single point (8 atoms, 108 k-points): 18 s on 16 vCPUs (AMD EPYC).", "r²SCAN DFPT permittivity and Born charges with their ground state (8 atoms, 256 k-points, further k-points of its own for the field's response): 13 s on 16 vCPUs (AMD EPYC).", "pydefect, image-charge correction: 2 s on 4 vCPUs (AMD EPYC).", "HSE06 ΔSCF core-level binding energy from a ground state and a spin-polarised core-hole run, with its final state rejected (32 atoms, 3×3×3 k-mesh): 37 min on 16 vCPUs (AMD EPYC).", "Together these used 10 vCPU-hours."]}}